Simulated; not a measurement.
{"formula": "Ba3Ga2GeSi", "space_group": "Imm2", "property": "relaxed structure and formation energy", "method": {"name": "r²SCAN", "program": "dft", "known_error": "On alloys and other crystals with few anions or none in our tests, it missed measured formation enthalpies by 0.05 eV per atom and volumes by 1.5% on average. Its competing phases and elements may have used any of our builds. Put on one zero, their energies agreed within 0.13 meV per atom in nine of ten, but about one magnetic run in fifty ended in another state."}, "notes": ["A learned potential took the relaxation's first steps, and DFT finished it. No distortion of lower symmetry was looked for, except any that an order of spins or orbitals brings, so the crystal may be unstable against one.", "The hull is built from a list of measured and predicted phases of these elements, in the same method. Most of those were relaxed by a learned potential and then loosely by DFT, which in a few left the potential's cell as it was.", "The states at the Fermi level are averaged over about 0.1 eV.", "A label such as Ba1 counts that element's sites, in the structure's order.", "Our list of phases has no other structure of this formula, so none was compared."], "values": {"formation_energy_eV_per_atom": -0.618, "energy_above_hull_meV_per_atom": 0, "cohesive_energy_eV_per_atom": 3.52, "band_gap_eV": 0.0, "states_at_fermi_level_per_eV_per_atom": 0.34, "unenhanced_sommerfeld_coefficient_mJ_per_K2_per_mol_of_atoms": 0.8, "density_g_per_cm3": 5.0, "volume_Å3_per_atom": 30.91, "magnetic_order": "none", "dimensions_of_bonding": 3, "is_polar": true, "nearest_neighbours_Å": {"Ga–Ga": 2.48, "Ga–Si": 2.54, "Ga–Ge": 2.58, "Ba–Ga": 3.47, "Ba–Ge": 3.47}, "neighbours": {"Ba1": "2 Ga at 3.47 Å, 4 Si at 3.48 Å, 1 Ge at 3.64 Å and 8 Ba (2 at 4.19, 4 at 4.27 and 2 at 4.30 Å)", "Ba2": "4 Ge at 3.47 Å, 2 Ga at 3.50 Å, 1 Si at 3.67 Å and 8 Ba (2 at 4.21, 4 at 4.27 and 2 at 4.30 Å)", "Ba3": "8 Ga (4 at 3.55 and 4 at 3.56 Å), 2 Si at 3.64 Å, 2 Ge at 3.67 Å and 6 Ba (2 at 4.19, 2 at 4.21 and 2 at 4.30 Å)", "Ga1": "1 Ga at 2.48 Å, 2 Si at 2.54 Å and 6 Ba (2 at 3.47 and 4 at 3.56 Å)", "Ga2": "1 Ga at 2.48 Å, 2 Ge at 2.58 Å and 6 Ba (2 at 3.50 and 4 at 3.55 Å)", "Ge": "2 Ga at 2.58 Å (113° apart) and 7 Ba (4 at 3.47, 1 at 3.64 and 2 at 3.67 Å)", "Si": "2 Ga at 2.54 Å (116° apart) and 7 Ba (4 at 3.48, 2 at 3.64 and 1 at 3.67 Å)"}, "lowest_mixture_of_other_formulas": [{"formula": "Ba3Ga2Ge2", "space_group": "Immm", "share_of_atoms": 0.5, "formation_energy_eV_per_atom": -0.68, "structure_is_by_analogy": true}, {"formula": "Ba3Ga2Si2", "space_group": "Immm", "share_of_atoms": 0.5, "formation_energy_eV_per_atom": -0.558, "structure_is_by_analogy": true}], "energy_above_that_mixture_meV_per_atom": 0}, "structure": {"cell": {"a": 4.298, "b": 5.09, "c": 19.783}, "sites": [["Ba", "2a", 0, 0, 0], ["Ba", "2a", 0, 0, 0.3652], ["Ba", "2b", 0, 0.5, 0.682], ["Ga", "2b", 0, 0.5, 0.1189], ["Ga", "2b", 0, 0.5, 0.2441], ["Ge", "2a", 0, 0, 0.8159], ["Si", "2a", 0, 0, 0.5505]], "relaxed_in": "r²SCAN", "before_relaxation": {"source": "a calculated one from the Open Quantum Materials Database", "space_group": "Imm2", "cell": {"a": 4.33, "b": 5.087, "c": 19.998}, "sites": [["Ba", "2a", 0, 0, 0], ["Ba", "2a", 0, 0, 0.3646], ["Ba", "2b", 0, 0.5, 0.6814], ["Ga", "2b", 0, 0.5, 0.118], ["Ga", "2b", 0, 0.5, 0.2438], ["Ge", "2a", 0, 0, 0.8163], ["Si", "2a", 0, 0, 0.5495]]}}, "notes_on_the_results": {"notes": ["The formation energy is relative to bcc Ba, α-Ga, diamond Ge and diamond Si.", "No moments survive from a start with parallel spins."]}, "run_times": {"relaxation_and_ground_state": ["The learned potential PET-MAD, first guess at the structure, which DFT may not use (7 atoms): 12 s on 4 vCPUs (AMD EPYC).", "r²SCAN single point, 4 runs (7 atoms): from 10 s (160 k-points, light settings) to 32 s (480 k-points) on 4 vCPUs (AMD EPYC), summing to 80 s.", "r²SCAN relaxation (7 atoms, 240 k-points, 5 steps): 11 s on 16 vCPUs (AMD EPYC).", "r²SCAN single point with band energies (7 atoms, 200 k-points, bands at 220 k-points): 16 s on 16 vCPUs (AMD EPYC).", "Together these used 13 vCPU-minutes."]}}